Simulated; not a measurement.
{"formula": "C28H24N2O4S2", "space_group": "P-1", "property": "orbital make-up of the electronic states", "method": {"name": "r²SCAN+rVV10, with Löwdin's projections of the states", "program": "our DFT code", "known_error": "In our tests on 61 crystals, our DFT code and VASP agreed within 0.05 eV on a centre and 1 point on a share nine times in ten, but another choice of orbitals often changes a share by 10 to 60% of itself, and typically moves a centre by 0.1 eV, or by 0.3 for an early metal's d and 0.7 for a metal's p."}, "notes": ["Our DFT code projects the states on free atoms' orbitals, made orthogonal by Löwdin's method, and our own script averages over energy, so counts and shares are approximate.", "A shell's centre is the mean energy of the middle 80% of its filled states, over all its element's atoms, and its marks are the means around their 10% and 90% points. Its count includes its share of the bonds, so a formally empty shell has one too.", "Energies are from the valence-band top, and states are counted down to −12 eV. A shell may have gaps between its marks, so its centre is a mean and needn't be a level. Weight in a distant band can pull a mark far out, and the centre too.", "The shares of the highest filled and the lowest empty state are means over any states that are degenerate with them. Those within 0.3 eV can differ, since a flatter band nearby can outweigh that state.", "The rest of the states lies in shells that aren't named, such as most elements' outer s, or in no orbital, as between the atoms.", "The remaining notes are on the crystal's structure and ground state.", "In a crystal of molecules, the gap in r²SCAN+rVV10 was typically 35 to 45% narrower than by G₀W₀ in our tests."], "caution": "Some of these results are doubtful; see the notes after them.", "structure": {"cell": {"a": 7.917, "b": 8.645, "c": 9.167, "alpha": 80.44, "beta": 85.74, "gamma": 73.26}, "sites": [["C", "2i", 0.0133, 0.427, 0.0197], ["C", "2i", 0.0441, 0.2589, 0.0722], ["C", "2i", 0.0639, 0.9719, 0.8211], ["C", "2i", 0.0978, 0.8085, 0.8841], ["C", "2i", 0.1085, 0.9306, 0.1962], ["C", "2i", 0.2174, 0.1565, 0.0856], ["C", "2i", 0.1944, 0.2128, 0.4612], ["C", "2i", 0.2153, 0.4947, 0.4801], ["C", "2i", 0.249, 0.9943, 0.1474], ["C", "2i", 0.2528, 0.3286, 0.5367], ["C", "2i", 0.2688, 0.602, 0.5513], ["C", "2i", 0.3481, 0.2708, 0.6668], ["C", "2i", 0.3614, 0.5412, 0.6811], ["C", "2i", 0.4015, 0.3757, 0.7397], ["H", "2i", 0.1332, 0.8025, 0.2428], ["H", "2i", 0.096, 0.165, 0.5296], ["H", "2i", 0.1736, 0.0225, 0.7902], ["H", "2i", 0.1369, 0.272, 0.3549], ["H", "2i", 0.1442, 0.5395, 0.3779], ["H", "2i", 0.242, 0.7306, 0.5065], ["H", "2i", 0.2832, 0.6087, 0.9899], ["H", "2i", 0.3251, 0.2092, 0.0516], ["H", "2i", 0.3055, 0.1081, 0.4432], ["H", "2i", 0.3833, 0.9178, 0.1576], ["H", "2i", 0.3823, 0.1409, 0.7086], ["H", "2i", 0.4752, 0.332, 0.8405], ["O", "2i", 0.4151, 0.8243, 0.685], ["O", "2i", 0.4167, 0.4183, 0.144], ["N", "2i", 0.2725, 0.7117, 0.9139], ["S", "2i", 0.4237, 0.6726, 0.7796]], "relaxed_in": "r²SCAN+rVV10", "starting_structure": "a measured one from the Crystallography Open Database"}, "values": {"filled_shells": {"C 2p": {"electrons_per_atom": 2.9, "centre_eV": -4.89, "lower_mark_eV": -9.7, "upper_mark_eV": -1.3}, "H 1s": {"electrons_per_atom": 0.7, "centre_eV": -5.94, "lower_mark_eV": -10.3, "upper_mark_eV": -3.3}, "O 2p": {"electrons_per_atom": 4.8, "centre_eV": -4.01, "lower_mark_eV": -7.5, "upper_mark_eV": -2.6}, "N 2p": {"electrons_per_atom": 3.9, "centre_eV": -5.77, "lower_mark_eV": -10.6, "upper_mark_eV": -1.4}, "S 3p": {"electrons_per_atom": 1.5, "centre_eV": -7.82, "lower_mark_eV": -10.6, "upper_mark_eV": -4.6}}, "shares_within_0.3_eV_of_the_valence_band_top_percent": {"C 2p": 86, "N 2p": 10, "S 3p": 1, "the rest": 2}, "shares_within_0.3_eV_of_the_conduction_band_bottom_percent": {"C 2p": 91, "S 3p": 1, "H 1s": 1, "N 2p": 1, "O 2p": 1, "the rest": 4}, "shares_of_the_highest_filled_state_percent": {"C 2p": 92, "N 2p": 6, "the rest": 1}, "shares_of_the_lowest_empty_state_percent": {"C 2p": 90, "S 3p": 2, "H 1s": 2, "N 2p": 1, "O 2p": 1, "the rest": 5}}, "ground_state": {"method": "r²SCAN+rVV10", "program": "our DFT code", "energy_above_hull_meV_per_atom": 235, "magnetic_order": "none"}, "notes_on_the_results": {"notes": ["What a shell has below the lowest energy that is counted, as in the 2s bands of N, O and F, is left out, so its count can be short. That limit may run through a band here, so the marks and centres of H 1s, N 2p and S 3p may depend on it.", "The remaining notes are on the crystal's structure and ground state.", "Its volume ends 8% smaller than in the measured structure from which it began. The calculation leaves out thermal and zero-point expansion."]}, "run_times": {"this_property": ["Our DFT code, r²SCAN+rVV10 single point with density of states (60 atoms, 36 k-points, 336-point k-mesh for the density of states): 2.6 min on 16 vCPUs (AMD EPYC)."]}}